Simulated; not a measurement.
{"formula": "CuZn", "space_group": "Pm-3m", "property": "the elastic constants, and the bulk, shear and Young's moduli", "method": {"name": "small strains, starting from the crystal as relaxed in r²SCAN+D4", "program": "our DFT code", "run_in": "r²SCAN+D4", "as_run": ["Our DFT code strained the relaxed crystal, in r²SCAN+D4."], "in_general": "The cell is strained slightly along each independent direction, its atoms are relaxed, and the elastic constants are read from the stresses, in the ground state's own method and magnetic order. The moduli are Hill's means for a dense polycrystal at 0 K. They say how a perfect crystal gives at first, and nothing of when it yields or breaks. Our DFT code, VASP or ABINIT gives the forces and stresses, and our own scripts fit the constants to them. Outside our DFT code they also relax the atoms, and they correct VASP's stress for its cutoff."}, "notes": ["Our DFT code strained the relaxed crystal, in r²SCAN+D4."], "caution": "Some of these results are doubtful; see the notes after them.", "structure": {"cell": {"a": 2.906}, "sites": [["Cu", "1a", 0, 0, 0], ["Zn", "1b", 0.5, 0.5, 0.5]], "relaxed_in": "r²SCAN+D4", "starting_structure": "a measured one from the Crystallography Open Database"}, "values": {"bulk_modulus_in_GPa": 142, "shear_modulus_in_GPa": 42, "Young's_modulus_in_GPa": 115}, "notes_on_the_results": {"notes": ["Elastic constants in GPa (atoms relaxed under strains of about 2%): C₁₁ = 153, C₁₂ = 136, C₄₄ = 103.", "A polycrystal, by Hill's mean: bulk modulus 142 GPa, shear modulus 42.2 GPa, Young's modulus 115 GPa, Poisson's ratio 0.36. The crystal is so anisotropic that the mean is only a rough guide, since Reuss's and Voigt's bounds put the shear modulus between 19.2 and 65.2 GPa.", "A scan of these strained cells with the program dftd4 found no sharp step in D4."]}, "run_times": {"this_calculation": ["Our DFT code, r²SCAN+D4 relaxation in a fixed cell for the elastic constants, 2 runs (2 atoms, 28×28×28 k-mesh, 1 step): 8 to 12 s each on 16 vCPUs (AMD EPYC).", "Our DFT code, r²SCAN+D4 relaxation in a fixed cell for the elastic constants (2 atoms, 28×28×28 k-mesh, 1 step): 21 s on 4 vCPUs (Intel Xeon).", "dftd4, D4 dispersion coefficients under strain (2 atoms): 1 s on 4 vCPUs (AMD EPYC).", "Together these used 6.8 vCPU-minutes."]}}